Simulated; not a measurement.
{"property": "how strain changes a hop's barrier", "host": "wurtzite BeO", "formula": "BeO", "defect": "Cl on a site of O paired with a vacancy of O", "symbol": "Cl_O–v_O", "method": "Plane-wave PAW DFT, in a supercell of 224 sites with one k-point away from Γ, Gaussian smearing of 0.01 eV and no symmetry, at 0 K and without vibrations, dispersion or spin–orbit coupling. The starts are the lowest form and the highest saddle of the lowest path for long-range travel that a search with elastic bands had found in r²SCAN, without strain and with an older build. That path keeps the vacancy within 3.8 Å of the guest. r²SCAN relaxed the atoms to 0.005 eV/Å without strain, and to 0.01 at each strain of the series. The saddle, to twice those forces, came from a minimum-mode search that tested its curvature and order once but not its ends, and was mostly followed by relaxations across that mode and our own Newton steps along it. HSE06 and PBEsol each moved the atoms again, without strain. Each method has its own lattice and elastic constants, and its cutoff's middle is 570 eV in r²SCAN, 510 eV in HSE06 and 510 eV in PBEsol. Each relaxed cell was searched for lower electronic states. A strained one starts from the unstrained structure and magnetic order, so another form may come lower under strain. Dipoles come from the stress less the perfect supercell's, averaged over the defect's own symmetry. Charged formation energies have Kumagai and Oba's correction, with r²SCAN's static permittivity and its slope in the strain. Their dipoles take the band edge's own slope, in place of the program's estimated offset. A barrier is a plain difference of energies.", "known_error": "This kind missed its check against measurements. The main methods missed five measured migration volumes, all small, by 93% of their mean size on average. Only one was in a host with a gap, germanium, where r²SCAN has the right sign but over twice the size. No saddle's anisotropy was checked. A migration volume can depend on the supercell's size, mostly in oxides and Ge. In r²SCAN a larger supercell changed 13 of 77 migration volumes by over 10% and 0.5 Å³, with a median of 19% among those. Ten of them were among the 32 in oxides, and two among the five in Ge.", "definitions": "Strain and stress are positive in tension. The conventional cell's a lies along x and its b in the plane of x and y, and tensors are listed as xx, yy, zz, yz, xz and xy. The elastic dipole is minus the formation energy's slope in the strain, with the atoms' chemical potentials fixed. The relaxation volume is that energy's slope in the pressure, where 1 Å³ is 6.24 meV/GPa. It's the crystal's change of volume at a fixed number of sites. An atom's listed neighbours are only its nearest, and may leave out bonds that are over about a tenth longer. So these volumes and the series leave out the new site that a vacancy's atom may take elsewhere, which its formation volume and enthalpy would include. A charged defect's values depend on where its electrons go, and have the Fermi level tied to the valence band's top unless they name the conduction band. Where a strain splits either edge, dipoles and slopes take its mean. The barrier is the saddle's energy over the lowest form's, which needn't lie beside it, and leaves out the defect's formation. The migration dipole is the saddle's less the mean over the lowest form's orientations, and a positive migration volume means that pressure raises the barrier. Under biaxial strain the crystal is a film on the named plane with a free face, and under uniaxial stress a bar along the named direction with free sides, both by linear elasticity. Slopes are for the printed orientation under each equivalent plane or direction. The series takes at each sign the one that lowers the energy most, as if the defect could turn, and does so for the form and the saddle separately, so it gives the easiest copy of this hop, which needn't be enough for long-range travel. The barrier's slopes hold only while a strain splits the lowest form's orientations by less than kT.", "notes": ["Another saddle on the path lay within 0.15 eV of this one, and could become the highest under strain.", "Another path's top lay within 0.15 eV of this saddle, and could come lower under strain.", "This charge needn't be the stable one at a given Fermi level.", "The series changes the barrier by more than the margin at which the search met another form. No such rival was strained, so at the larger strains this needn't be the barrier to travel.", "Without strain, one such path runs only within one plane, or any equivalent one, and the search found none as low that spreads further.", "In r²SCAN the search for lower electronic states lowered the saddle by 0.31 eV, and the values are for that lower state."], "host_crystal": {"space_group": "P6_3mc", "a_b_c_Å": {"r²SCAN": [2.691, 2.691, 4.371], "HSE06": [2.684, 2.684, 4.357], "PBEsol": [2.692, 2.692, 4.371]}, "volume_per_atom_Å3": {"r²SCAN": 6.85, "HSE06": 6.8, "PBEsol": 6.86}, "bulk_modulus_GPa": {"r²SCAN": 225, "HSE06": 228, "PBEsol": 217}, "elastic_constants_in_r²SCAN_GPa": {"C11": 462, "C12": 125, "C13": 87, "C33": 501, "C44": 149, "C66": 168}, "band_gap_eV": {"r²SCAN": 8.56, "HSE06": 9.65, "PBEsol": 7.52}, "gap_under_pressure_meV_per_GPa": {"r²SCAN": 49.3, "HSE06": 50.0, "PBEsol": 48.1}}, "lowest_form": {"charge": 1, "net_spin_μB": 0, "structure_in_r²SCAN": {"point_group_within_0.1_Å": "m", "in_words": "One Cl has 4 Be at 1.98 to 2.05 Å, and lies on a site of O, which in the perfect crystal has 4 neighbours at a mean 1.65 Å. A site of O, which in the perfect crystal has 4 neighbours at a mean 1.65 Å, is empty, with 1 Be at 1.47 Å and 3 Be at 1.63 to 1.66 Å from its middle. The host's other largest moves are Be by 0.48 Å, Be by 0.33 Å, Be by 0.32 Å and Be by 0.32 Å.", "nearest_atoms_Å": ["Cl -0.66 0.38 1.06", "Be -0.60 0.35 -0.99", "Be 2.01 0.39 -0.55", "Be 0.67 -1.94 -0.55", "Be 0.69 -0.40 -2.71", "Be 0.94 -0.54 1.77", "Be -2.29 -0.54 1.77", "Be -0.68 2.25 1.77"]}, "Bader_charges_and_volumes_in_r²SCAN": "Cl -0.95 e and 17.3 Å³; the perfect host's Be +1.76 e and 1.4 Å³; the perfect host's O -1.76 e and 12.3 Å³", "elastic_dipole_eV": {"r²SCAN": [10.7, 11.1, 16.2, -0.3, 0.5, 0.3], "HSE06": [10.6, 11.0, 15.9, -0.3, 0.5, 0.3], "PBEsol": [9.5, 9.8, 15.5, -0.2, 0.4, 0.3]}, "relaxation_volume_Å3": {"r²SCAN": 9.1, "HSE06": 8.8, "PBEsol": 8.5}, "relaxation_volume_with_the_Fermi_level_at_the_conduction_band_Å3": {"r²SCAN": 17.0, "HSE06": 16.8, "PBEsol": 16.2}}, "saddle": {"charge": 1, "net_spin_μB": 0, "structure_in_r²SCAN": {"point_group_within_0.1_Å": "1", "in_words": "One Cl has 4 Be at 1.98 to 2.05 Å, and lies on a site of O, which in the perfect crystal has 4 neighbours at a mean 1.65 Å. One O lies between the sites, with 1 Be at 1.51 Å and 1 Be at 1.70 Å. A site of O, which in the perfect crystal has 4 neighbours at a mean 1.65 Å, is empty, with 4 Be at 1.55 to 1.75 Å from its middle. A site of O, which in the perfect crystal has 4 neighbours at a mean 1.65 Å, is empty, with 1 Be at 1.53 Å, 2 Be at 1.70 to 1.74 Å and 1 Be at 1.96 Å from its middle. The host's other largest moves are Be by 0.52 Å, Be by 0.34 Å, Be by 0.32 Å and Be by 0.31 Å. The largest moments, in μB, are -0.22 on Be, 0.21 on Be, -0.10 on Be and 0.10 on Be.", "nearest_atoms_Å": ["Cl -0.42 1.39 1.61", "O -0.03 -0.34 -0.67", "Be 0.89 -1.22 0.15", "Be -0.50 1.27 -0.43", "Be -0.40 -1.57 -2.15", "Be -1.79 -0.79 0.02", "Be 0.88 0.57 -2.17", "Be 2.32 1.48 0.06", "Be -0.43 -3.34 0.10", "Be 1.18 0.47 2.34", "Be -2.06 0.50 2.34", "Be -0.45 3.26 2.34"]}, "Bader_charges_and_volumes_in_r²SCAN": "Cl -0.94 e and 17.4 Å³; O -2.15 e and 15.2 Å³", "elastic_dipole_eV": {"r²SCAN": [19.3, 17.2, 21.5, -2.6, 1.3, -5.5], "HSE06": [19.3, 17.0, 21.3, -2.5, 1.3, -5.4], "PBEsol": [17.3, 15.8, 20.6, -3.3, 1.2, -5.4]}, "relaxation_volume_Å3": {"r²SCAN": 13.8, "HSE06": 13.5, "PBEsol": 13.2}, "relaxation_volume_with_the_Fermi_level_at_the_conduction_band_Å3": {"r²SCAN": 21.7, "HSE06": 21.5, "PBEsol": 20.9}}, "hop": {"largest_moves_between_its_ends": "O by (1.4, 2.3, -0.1) Å", "barrier_eV": {"r²SCAN": 4.98, "HSE06": 5.12, "PBEsol": 4.75}, "migration_dipole_eV": {"r²SCAN": [8.4, 6.3, 5.3, -2.6, 1.3, -5.5], "HSE06": [8.5, 6.3, 5.4, -2.5, 1.3, -5.4], "PBEsol": [7.7, 6.2, 5.2, -3.3, 1.2, -5.4]}, "migration_volume_Å3": {"r²SCAN": 4.7, "HSE06": 4.7, "PBEsol": 4.7}, "slopes_of_the_barrier": {"meV_per_%_of_biaxial_strain": {"(0 0 1)": {"r²SCAN": -128, "HSE06": -129, "PBEsol": -119}}, "meV_per_%_of_strain_under_uniaxial_stress": {"[1 0 0]": {"r²SCAN": -61, "HSE06": -62, "PBEsol": -54}, "[1 1 0]": {"r²SCAN": 17, "HSE06": 17, "PBEsol": 19}, "[0 1 0]": {"r²SCAN": -101, "HSE06": -100, "PBEsol": -98}}}, "classical_rates_with_an_assumed_prefactor_of_1e13_per_s": {"at_400_°C": {"log10_of_hops_per_s": {"r²SCAN": -24.3, "HSE06": -25.3, "PBEsol": -22.5}, "factor_at_1_GPa_of_pressure": {"r²SCAN": 0.6, "HSE06": 0.6, "PBEsol": 0.6}, "range_of_the_methods_in_decades": 2.8}}}, "agreement_of_the_methods": "Each of the defect's volumes and slopes has 3 methods. Of the 9 that aren't close to zero, they agree on every sign, and their range is a median 4% of the largest size.", "series_in_r²SCAN": {"hydrostatic_pressure": {"volume_change_%": [-1.5, 0.0, 1.5], "pressure_GPa": [3.47, 0.0, -3.27], "lowest_form": {"mean_distance_from_Cl_to_its_4_nearest_Be_Å": [1.996, 2.006, 2.017], "mean_distance_from_an_empty_site_of_O_to_its_neighbours_Å": [1.583, 1.599, 1.615]}, "saddle": {"mean_distance_from_Cl_to_its_4_nearest_Be_Å": [1.999, 2.01, 2.02], "mean_distance_from_an_empty_site_of_O_to_its_neighbours_less_any_that_has_left_its_site_Å": [1.685, 1.699, 1.712]}, "barrier_eV": [5.081, 4.982, 4.882]}, "biaxial_strain_on_(0 0 1)": {"strain_%": [-2.0, -1.0, 0.0, 1.0, 2.0], "stress_GPa": [-12.19, -5.82, 0.0, 5.32, 10.16], "volume_change_per_unit_strain": 1.65, "lowest_form": {"mean_distance_from_Cl_to_its_4_nearest_Be_Å": [1.981, 1.993, 2.006, 2.02, 2.034], "mean_distance_from_an_empty_site_of_O_to_its_neighbours_Å": [1.563, 1.58, 1.599, 1.617, 1.636]}, "saddle": {"mean_distance_from_Cl_to_its_4_nearest_Be_Å": [1.985, 1.997, 2.01, 2.023, 2.037], "mean_distance_from_an_empty_site_of_O_to_its_neighbours_less_any_that_has_left_its_site_Å": [1.673, 1.685, 1.699, 1.712, 1.725]}, "barrier_eV": [5.231, 5.108, 4.982, 4.853, 4.723]}, "uniaxial_stress_along_[1 0 0]_unless_another_is_named": {"strain_%": [-1.0, 0.0, 1.0], "stress_GPa": [-4.33, 0.0, 4.08], "volume_change_per_unit_strain": 0.62, "lowest_form": {"direction": ["[1 0 0]", null, "[1 1 0]"], "mean_distance_from_Cl_to_its_4_nearest_Be_Å": [2.001, 2.006, 2.011], "mean_distance_from_an_empty_site_of_O_to_its_neighbours_Å": [1.592, 1.599, 1.607]}, "saddle": {"direction": ["[1 1 0]", null, "[0 1 0]"], "mean_distance_from_Cl_to_its_4_nearest_Be_Å": [2.005, 2.01, 2.014], "mean_distance_from_an_empty_site_of_O_to_its_neighbours_less_any_that_has_left_its_site_Å": [1.694, 1.699, 1.704]}, "barrier_eV": [4.966, 4.982, 4.884]}}, "run_times": ["r²SCAN relaxation and search for lower states of the perfect supercell, in the DFT code (224 atoms): 176 s on 8 vCPUs (AMD EPYC).", "r²SCAN relaxation and search for lower states, in the DFT code (223 atoms): 151 s on 8 vCPUs (AMD EPYC 9755).", "r²SCAN relaxations and searches for lower states under strain of the perfect supercell, in the DFT code, 5 runs (224 atoms): 192 to 613 s each on 8 vCPUs (AMD EPYC).", "r²SCAN relaxations and searches for lower states under strain, in the DFT code (223 atoms): 1,156 s on 8 vCPUs (AMD EPYC 9755).", "r²SCAN saddle search and search for lower states, in the DFT code (223 atoms): 2,867 s on 8 vCPUs (AMD EPYC 9755).", "r²SCAN saddle searches and searches for lower states under strain, in the DFT code (223 atoms): 2,197 s on 8 vCPUs (AMD EPYC 9755).", "HSE06 relaxation and search for lower states of the perfect supercell, in the DFT code (224 atoms): 24 s on one H200.", "HSE06 relaxation and search for lower states, in the DFT code (223 atoms): 22 s on one H100.", "HSE06 saddle search and search for lower states, in the DFT code (223 atoms): 39 s on one H100.", "PBEsol relaxation and search for lower states of the perfect supercell, in the DFT code (224 atoms): 72 s on 8 vCPUs (AMD EPYC).", "PBEsol relaxation and search for lower states, in the DFT code (223 atoms): 108 s on 8 vCPUs (AMD EPYC 9755).", "PBEsol saddle search and search for lower states, in the DFT code (223 atoms): 849 s on 8 vCPUs (AMD EPYC 9755)."]}